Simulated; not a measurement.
{"formula": "RhCu2Zn", "space_group": "I-4m2", "property": "electric field gradients and quadrupole couplings", "method": {"name": "r²SCAN", "program": "dft", "known_error": "In our tests on 74 crystals, 83 quadrupole couplings of various elements lay typically 10% from the measured ones, and within 25% four times in five, though small ones can be far off."}, "notes": ["The gradients are for atoms at rest. Vzz is the tensor's principal value of largest size. A coupling is the size of eQVzz/h, for the isotope's tabulated quadrupole moment Q (Stone, IAEA, INDC(NDS)-0833, 2021). A site's number counts its element's sites in the structure's order."], "caution": "Some of these results are doubtful; see the notes after them.", "structure": {"cell": {"a": 3.854, "c": 6.742}, "sites": [["Rh", "2a", 0, 0, 0], ["Cu", "2b", 0, 0, 0.5], ["Cu", "2c", 0, 0.5, 0.25], ["Zn", "2d", 0, 0.5, 0.75]], "relaxed_in": "r²SCAN", "starting_structure": "a calculated one from the Alexandria database"}, "values": {"sites": {"Rh": {"Vzz_1e21_V_per_m2": 2.57, "asymmetry": 0.0}, "Cu1": {"Vzz_1e21_V_per_m2": 4.0, "asymmetry": 0.0, "Vzz_axis": "along c", "isotope": "63Cu", "quadrupole_coupling_size_MHz": 21.3, "highest_NQR_line_MHz": 10.6}, "Cu2": {"Vzz_1e21_V_per_m2": -1.25, "asymmetry": 0.0, "Vzz_axis": "along c", "isotope": "63Cu", "quadrupole_coupling_size_MHz": 6.62, "highest_NQR_line_MHz": 3.31}, "Zn": {"Vzz_1e21_V_per_m2": -1.47, "asymmetry": 0.0, "isotope": "67Zn", "quadrupole_coupling_size_MHz": 4.34, "highest_NQR_line_MHz": 1.3}}}, "ground_state": {"method": "r²SCAN", "program": "dft", "energy_above_hull_meV_per_atom": 53, "magnetic_order": "none"}, "notes_on_the_results": {"notes": ["By Löwdin's projections, Cu1's d orbitals hold 9.79 electrons, and dxy + dx²−y² − (dxz + dyz)/2 − dz² is 0.00, with z along the axis of Vzz; Cu2's d orbitals hold 9.77 electrons, and dxy + dx²−y² − (dxz + dyz)/2 − dz² is +0.01, with z along the axis of Vzz. These counts move charge from anions to cations, so they compare only between sites with like neighbours, and to about 0.03 electron. A positive imbalance makes Vzz more positive, but uneven p orbitals, which aren't counted, often outweigh it.", "At Rh and Zn, a coarser mesh of k-points may change the gradient by up to a quarter, or by 0.04 × 10²¹ V/m² where it is small.", "The remaining notes are on the crystal's structure and ground state.", "Another structure of this formula, one from Alexandria in space group P4/mmm, lies 33 meV per atom below the crystal."]}, "run_times": {"this_property": ["r²SCAN single point with electric field gradients (4 atoms, 21,296 k-points): 43 s on 16 vCPUs (Intel Xeon).", "r²SCAN single point with electric field gradients (4 atoms, 7,776 k-points): 66 s on 4 vCPUs (Intel Xeon).", "r²SCAN single point (4 atoms, 4,500 k-points): 54 s on 4 vCPUs (Intel Xeon).", "Together these used 19 vCPU-minutes."]}}